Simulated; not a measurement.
{"formula": "SrZn6", "space_group": "Pnma", "property": "plasma frequency and Fermi velocity", "method": {"name": "r²SCAN", "program": "The DFT code and BoltzTraP2 26.3.1", "known_error": "In our tests on 28 metals, its plasma frequencies missed the measured ones by 13% in the median and were mostly too high, most of all in the magnets Fe and FeSn, at 1.7 and 2.6 times the measured."}, "notes": ["BoltzTraP2 interpolated the bands from 1304 irreducible k-points. The sums over the Fermi surface are at 300 K, without spin–orbit coupling. The plasma frequency is Drude's, unscreened. All electrons are taken to have one mean free path λ, which isn't calculated. Correlations that make electrons heavier are left out."], "values": {"plasma_frequency_eV": 3.49, "rms_fermi_velocity_1e5_m_per_s": 5.58, "resistivity_times_mean_free_path_1e-16_ohm_m2": 24.8, "lowest_plasma_frequency_eV": 2.69, "highest_plasma_frequency_eV": 3.84, "resistivity_times_mean_free_path_along_best_axis_1e-16_ohm_m2": 20.3, "resistivity_times_mean_free_path_along_worst_axis_1e-16_ohm_m2": 36.5}, "structure": {"cell": {"a": 8.585, "b": 5.253, "c": 10.763}, "sites": [["Sr", "4c", 0.2373, 0.25, 0.0595], ["Zn", "4c", 0.0819, 0.25, 0.5203], ["Zn", "4c", 0.1875, 0.25, 0.7506], ["Zn", "4c", 0.3632, 0.25, 0.361], ["Zn", "4c", 0.4395, 0.25, 0.5986], ["Zn", "8d", 0.0674, 0.0108, 0.3108]], "relaxed_in": "r²SCAN", "starting_structure": "a calculated one from the Alexandria database"}, "ground_state": {"method": "r²SCAN", "program": "dft", "energy_above_hull_meV_per_atom": 66, "magnetic_order": "none"}, "notes_on_the_results": {"notes": ["The plasma frequency is 3.84 eV along a, 3.81 along b and 2.69 along c, with a root mean square of 3.49. On their own k-mesh, these sums have 0.26 states per eV and atom at the Fermi level.", "The resistivity times λ is 20.3 × 10⁻¹⁶ Ω m² along a, 22.4 along b and 36.5 along c, with a harmonic mean of 24.8."]}, "run_times": {"this_property": ["r²SCAN single point with band energies, 9 runs (28 atoms, 96 k-points): from 30 s (bands at 36 k-points) to 5.6 min (bands at 320 k-points) on 16 vCPUs (Intel Xeon), summing to 26 min.", "BoltzTraP2, band interpolation and Boltzmann transport, 5 runs (28 atoms, 8 bands): from 3 s (36 irreducible k-points) to 10 s (1,304 irreducible k-points) on 4 vCPUs (AMD EPYC), summing to 24 s.", "Together these used 6.9 vCPU-hours."]}}